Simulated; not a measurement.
{"formula": "Mg3Zn2Ga4", "space_group": "C2/m", "property": "electric field gradients and quadrupole couplings", "method": {"name": "r²SCAN", "program": "dft", "known_error": "In our tests on 74 crystals, 83 quadrupole couplings of various elements lay typically 10% from the measured ones, and within 25% four times in five, though small ones can be far off."}, "notes": ["The gradients are for atoms at rest. Vzz is the tensor's principal value of largest size. A coupling is the size of eQVzz/h, for the isotope's tabulated quadrupole moment Q (Stone, IAEA, INDC(NDS)-0833, 2021). A site's number counts its element's sites in the structure's order."], "caution": "Some of these results are doubtful; see the notes after them.", "structure": {"cell": {"a": 9.775, "b": 4.198, "c": 8.541, "beta": 113.14}, "sites": [["Mg", "2a", 0, 0, 0], ["Mg", "4i", 0.3191, 0, 0.3742], ["Zn", "4i", 0.4068, 0, 0.7389], ["Ga", "4i", 0.0163, 0, 0.3577], ["Ga", "4i", 0.2518, 0, 0.9104]], "relaxed_in": "r²SCAN", "starting_structure": "a calculated one from the Alexandria database"}, "values": {"sites": {"Mg1": {"Vzz_1e21_V_per_m2": 0.25, "asymmetry": 0.93, "isotope": "25Mg", "quadrupole_coupling_size_MHz": 1.22, "highest_NQR_line_MHz": 0.327}, "Mg2": {"Vzz_1e21_V_per_m2": 0.45, "asymmetry": 0.74, "isotope": "25Mg", "quadrupole_coupling_size_MHz": 2.17, "highest_NQR_line_MHz": 0.6}, "Zn": {"Vzz_1e21_V_per_m2": 7.39, "asymmetry": 0.06, "isotope": "67Zn", "quadrupole_coupling_size_MHz": 21.8, "highest_NQR_line_MHz": 6.54}, "Ga1": {"Vzz_1e21_V_per_m2": 3.4, "asymmetry": 0.87, "Vzz_axis": "towards a neighbouring Ga", "isotope": "69Ga", "quadrupole_coupling_size_MHz": 14.1, "highest_NQR_line_MHz": 7.86}, "Ga2": {"Vzz_1e21_V_per_m2": 4.54, "asymmetry": 0.9, "Vzz_axis": "towards a neighbouring Ga", "isotope": "69Ga", "quadrupole_coupling_size_MHz": 18.8, "highest_NQR_line_MHz": 10.6}}}, "ground_state": {"method": "r²SCAN", "program": "dft", "energy_above_hull_meV_per_atom": 35, "magnetic_order": "none"}, "notes_on_the_results": {"notes": ["By Löwdin's projections, Ga1's p orbital along the axis of Vzz holds 1.03 electrons, and the two across it 1.12 each on average; Ga2's p orbital along the axis of Vzz holds 0.87 electrons, and the two across it 0.98 each on average. These counts move charge from anions to cations, so they compare only between sites with like neighbours, and to about 0.03 electron. In our tests an imbalance of under 0.2 electron followed the gradient poorly.", "At Mg1, Mg2 and Zn, a coarser mesh of k-points may change the gradient by up to a quarter, or by 0.04 × 10²¹ V/m² where it is small.", "Where the asymmetry is near 1, Vzz's sign and axis say little."]}, "run_times": {"this_property": ["r²SCAN single point with electric field gradients, 2 runs (9 atoms): 17 s (1,200 k-points) and 35 s (2,560 k-points) on 16 vCPUs (AMD EPYC).", "r²SCAN single point (9 atoms, 576 k-points): 15 s on 16 vCPUs (AMD EPYC).", "Together these used 18 vCPU-minutes."]}}